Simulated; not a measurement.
{"formula": "FePd5Zn2", "space_group": "Pbam", "property": "orbital make-up of the electronic states", "method": {"name": "r²SCAN, with Löwdin's projections of the states", "program": "our DFT code", "known_error": "In our tests on 61 crystals, our DFT code and VASP agreed within 0.05 eV on a centre and 1 point on a share nine times in ten, but another choice of orbitals often changes a share by 10 to 60% of itself, and typically moves a centre by 0.1 eV, or by 0.3 for an early metal's d and 0.7 for a metal's p."}, "notes": ["Our DFT code projects the states on free atoms' orbitals, made orthogonal by Löwdin's method, and our own script averages over energy, so counts and shares are approximate.", "A shell's centre is the mean energy of the middle 80% of its filled states, over all its element's atoms, and its marks are the means around their 10% and 90% points. Its count includes its share of the bonds, so a formally empty shell has one too.", "In our tests against measurement (in arXiv:1505.05245 and arXiv:2007.11150), r²SCAN put the d states of Zn and Cd 1.6 to 3.2 eV too high.", "Energies are from the Fermi level, and states are counted down to −12 eV, or −17 for Zn 3d. A shell may have gaps between its marks, so its centre is a mean and needn't be a level. Weight in a distant band can pull a mark far out, and the centre too.", "Densities of states are of both spins, and are converged to about 5%, except beside narrow peaks and in dips. Those at the Fermi level are averaged over about 0.1 eV, so beside a steep edge they take in its tail.", "The rest of the states lies in shells that aren't named, such as most elements' outer s, or in no orbital, as between the atoms. Most metals' empty p shells aren't projected on, so their neighbours' counts and shares take in part of that weight.", "The remaining notes are on the crystal's structure and ground state.", "r²SCAN puts the magnetic metals Cr, Fe and Co too low in energy beside many of their compounds, so one that has been made can seem unstable, most of all where that element is among its competing phases.", "r²SCAN can give a metal moments that are too large, or that the real one lacks, and can choose the wrong order."], "caution": "The crystal's structure or ground state is in some doubt; see the notes after the results.", "structure": {"cell": {"a": 5.321, "b": 10.197, "c": 4.213}, "sites": [["Fe", "2a", 0, 0, 0], ["Pd", "2c", 0, 0.5, 0], ["Pd", "4g", 0.1378, 0.2338, 0], ["Pd", "4h", 0.165, 0.8862, 0.5], ["Zn", "4h", 0.1558, 0.63, 0.5]], "relaxed_in": "r²SCAN", "starting_structure": "a calculated one from the Alexandria database"}, "values": {"filled_shells": {"Fe 3d": {"electrons_per_atom": 6.4, "centre_eV": -4.07, "lower_mark_eV": -5.5, "upper_mark_eV": -1.3}, "Pd 4d": {"electrons_per_atom": 9.5, "centre_eV": -3.0, "lower_mark_eV": -5.0, "upper_mark_eV": -1.3}, "Zn 3d": {"electrons_per_atom": 10.0, "centre_eV": -7.18, "lower_mark_eV": -7.4, "upper_mark_eV": -6.4}}, "states_at_the_fermi_level_per_eV_per_atom": 0.37, "mean_states_per_eV_per_atom_in_ranges_from_the_fermi_level": {"−1.5 to 0 eV": 0.7, "−0.3 to 0 eV": 0.39, "0 to 0.3 eV": 0.5, "0 to 1.5 eV": 0.53}, "shares_at_the_fermi_level_percent": {"Pd 4d": 33, "Fe 3d": 32, "the rest": 34}, "states_at_the_fermi_level_per_eV_per_atom_of_its_element": {"Fe 3d": 0.96, "Pd 4d": 0.2, "Zn 3d": 0.007}}, "ground_state": {"method": "r²SCAN", "program": "our DFT code", "energy_above_hull_meV_per_atom": 24, "magnetic_order": "antiferromagnetic", "kind_of_order_is_decided_in_this_method": false}, "notes_on_the_results": {"notes": ["Within 1.5 eV of the Fermi level the density of states, per eV and atom and averaged over about 0.1 eV, is highest (1.19) at −1.45 eV. Within 1.5 eV of the Fermi level it is lowest (0.36) at −0.05 eV.", "The remaining notes are on the crystal's structure and ground state.", "The magnetic order is undecided, since the lowest states are too close to rank with confidence."]}, "run_times": {"this_property": ["Our DFT code, r²SCAN single point with density of states (32 atoms, 144 k-points, 784-point k-mesh for the density of states, spin-polarised): 15 min on 16 vCPUs (Intel Xeon)."]}}